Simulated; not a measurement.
{"material": "Fd-3m Bi₂Ru₂O₇(111) on Im-3m K(111)", "family": "joints between two conductors", "design": {"substrate": "K", "film": "Bi2Ru2O7", "fit": 1}, "method": "One abrupt interface between two stoichiometric slabs in vacuum, at 0 K, with the film strained to the substrate. Indices are on the axes of each space group's standard setting. Each crystal was relaxed beforehand in r²SCAN+rVV10 in VASP. The learned potential PET-MAD ranked its faces and endings, and with D3 chose the arrangement, and but for magnetic metals and some other magnets set the film's thinning and inner displacements and each slab's far face, which DFT holds as they are. r²SCAN+rVV10 in our DFT code (PAW, 480 eV, dipole correction) relaxed up to 6 Å on each side of the interface, and the same atoms of each slab alone, for up to three pairs of endings. The values are those of the pair with the highest work of separation less the cost of its two cuts, which is the potential's less what the bare slabs gain in DFT.", "check_against_measurements": {"summary": "The works were compared with published values for 30 pairs. The 6 pairs of solid elements, whose values rest on estimated surface energies, were 0.27 J/m² off (root mean square), but the 24 of a metal on a carbide, nitride or boride, mostly measured as liquid drops and then raised by 28% (the median by which the solid metals' calculated surface energies exceed their liquids' measured surface tensions), were 1.3 J/m² too high on average, and their differences hardly beat predicting none (1.15 against 1.26 J/m²). The work functions of 41 faces, nearly all of elements, were 0.31 eV off, and 0.11 eV too low on average. Works between other compounds, and the distance, are unchecked. About a fifth of the library was added after this comparison: most of its magnets, ordered alloys and semimetals, every crystal of over 24 atoms, and those with Pr, Nd or a noble gas.", "properties": {"work of separation": {"bar": "missed, with an error in a change of 1.18 J/m², against a bar of 0.45 and 1.44 for predicting no change", "least_change_taken_as_resolved": "1.45 J/m²"}, "contact potential": {"bar": "missed, with an error in a change of 0.41 eV, against a bar of 0.30 and 0.82 for predicting no change", "least_change_taken_as_resolved": "0.45 eV"}}}, "warnings": ["Nothing tests how far the two crystals would react in time, or whether this interface could be grown. Other faces, endings or oxygen contents can give very different values."], "caution": "Some of these results are doubtful; see the notes after them.", "substrate": {"formula": "K", "space_group": "Im-3m", "lattice_lengths_A": [5.304, 5.304, 5.304], "face": "(111)", "cells_in_the_ending": 1, "outer_planes_before_relaxing": "K, K at 1.5 Å", "bare_work_function_eV": 2.26}, "film": {"formula": "Bi2Ru2O7", "space_group": "Fd-3m", "lattice_lengths_A": [10.266, 10.266, 10.266], "face": "(111)", "cells_in_the_ending": 1, "outer_planes_before_relaxing": "O₄, Bi₃Ru at 1.0 Å, O₄ at 2.0 Å", "on_the_relaxed_bare_face": "each element's outermost atom lies at a depth of 0.0 Å for O, 1.1 Å for Bi and 1.1 Å for Ru", "note": "The lattice lengths are the unstrained crystal's, and the bare levels the strained film's.", "bare_work_function_eV": 5.5}, "fit": "1 cell of Bi₂Ru₂O₇(111) on 1 of K(111), with [1-10] along [10-1], in 48.7 Å² and 52 atoms; the film is strained by +3.3% and +3.3% in the plane and −1.7% along its normal", "values": {"work_of_separation_J_per_m2": 1.91, "shortest_distance_across_A": 2.5, "contact_potential_eV": 3.24}, "standard_errors": {}, "definitions": {"work_of_separation_J_per_m2": "The energy to part the interface into two relaxed slabs, with the film still strained.", "shortest_distance_across_A": "The shortest distance between an atom of the substrate and one of the film.", "contact_potential_eV": "The film's work function less the substrate's, on the bare faces that join."}, "search": ["the learned potential PET-MAD, with D3's dispersion, relaxed 32 placings of 2 pairs of endings, and has a work of separation of 1.90 J/m² for this one", "Bi₂Ru₂O₇ ends, before relaxing and in one cell of its face, in O₄, Bi₃Ru at 1.0 Å, O₄ at 2.0 Å"], "other_endings": ["in the same DFT with Bi₂Ru₂O₇ ending in O₃, BiRu₃ at 0.5 Å, O₃ at 0.9 Å, O₄ at 2.5 Å, which ranks 1.04 J/m² behind: contact potential +1.47 eV and work of separation 0.85 J/m², with a bare work function of 3.73 eV for Bi₂Ru₂O₇ and O–K nearest across (its joined cell's furthest atom, of K, moved 1.16 Å; less sure, for a slab that may have changed form)"], "bonding": "shortest distance across 2.50 Å (O–K, the film's atom first); contacts within 1.17 times their covalent radii and 0.7 Å of both atoms' shortest: O–K 18.5 per nm² at 2.50–2.84 Å", "structure": {"cell_A": [[7.501, 0.0, 0.0], [-3.751, 6.496, 0.0], [0.0, 0.0, 33.6]], "symbols": "K K K K K K K K O O O Bi Ru Ru Ru O O O O O O O Bi Bi Bi Ru O O O O O O O Bi Ru Ru Ru O O O O O O O Bi Bi Bi Ru O O O O", "substrate_atoms": 8, "positions_from_the_learned_potential_A": [[-0.01, 4.33, 6.51], [3.74, 6.49, 7.84], [3.74, 2.16, 9.16], [-0.01, 4.33, 10.92], [7.49, 0.01, 12.25], [1.73, 2.8, 15.29], [-1.99, 3.63, 15.25], [0.43, 6.49, 15.42], [2.51, 2.7, 27.09], [5.31, 2.78, 27.06], [3.81, 0.23, 27.02], [-0.23, 4.53, 27.05], [1.97, 0.98, 26.65], [3.82, 3.97, 26.71], [5.68, 0.92, 26.66], [-2.18, 5.42, 26.66], [2.35, 5.43, 26.33], [0.07, 1.46, 26.29], [2.28, 1.04, 24.77], [5.4, 1.07, 24.77], [3.77, 3.73, 24.81], [-0.02, 4.27, 24.98], [2.05, 5.12, 24.06], [-0.08, 2.01, 24.0], [-1.67, 5.35, 23.69], [3.81, 1.97, 23.84], [3.79, 6.36, 23.37], [5.36, 2.81, 22.88], [2.39, 2.84, 22.83], [3.74, 0.21, 22.86], [-1.36, 4.95, 21.46], [1.61, 4.97, 21.33], [0.06, 2.33, 21.37], [7.42, 0.09, 20.97], [5.67, 3.07, 20.98], [0.13, 6.2, 20.97], [1.98, 3.04, 20.97], [5.41, 1.08, 20.5], [2.3, 1.03, 20.49], [3.82, 3.55, 20.47], [-1.39, 3.31, 19.03], [1.58, 3.23, 18.97], [0.03, 5.78, 19.09], [0.1, 0.16, 18.71], [2.17, 0.72, 18.26], [3.4, 4.14, 18.11], [5.86, 1.41, 18.04], [0.06, 4.22, 17.95], [3.85, 2.39, 16.83], [1.64, 4.83, 16.89], [-1.32, 5.33, 16.98], [-0.24, 2.52, 16.82]], "relaxed_positions_A": [[-0.01, 4.33, 6.51], [3.74, 6.49, 7.84], [3.74, 2.16, 9.16], [-0.01, 4.33, 10.92], [7.47, -0.01, 12.15], [1.73, 2.79, 15.29], [-1.95, 3.64, 15.23], [0.42, 6.46, 15.43], [2.51, 2.7, 27.1], [5.31, 2.78, 27.07], [3.82, 0.23, 27.03], [-0.23, 4.53, 27.06], [1.97, 0.98, 26.66], [3.82, 3.97, 26.72], [5.69, 0.91, 26.67], [-2.18, 5.42, 26.67], [2.36, 5.43, 26.34], [0.07, 1.46, 26.3], [2.28, 1.03, 24.78], [5.4, 1.07, 24.78], [3.77, 3.73, 24.82], [-0.01, 4.27, 24.99], [2.05, 5.12, 24.07], [-0.08, 2.01, 24.0], [-1.67, 5.35, 23.7], [3.81, 1.97, 23.85], [3.79, 6.36, 23.38], [5.36, 2.81, 22.89], [2.4, 2.84, 22.84], [3.74, 0.21, 22.87], [-1.35, 4.95, 21.46], [1.57, 4.95, 21.35], [0.06, 2.33, 21.37], [7.43, 0.09, 20.97], [5.68, 3.07, 20.98], [0.12, 6.23, 20.97], [1.98, 3.06, 20.97], [5.4, 1.07, 20.51], [2.3, 1.03, 20.49], [3.82, 3.53, 20.5], [-1.41, 3.3, 19.02], [1.59, 3.26, 18.98], [0.01, 5.77, 19.1], [0.12, 0.19, 18.74], [2.16, 0.71, 18.24], [3.42, 4.14, 18.11], [5.87, 1.41, 18.02], [0.06, 4.22, 17.97], [3.88, 2.42, 16.84], [1.64, 4.81, 16.88], [-1.35, 5.32, 16.98], [-0.22, 2.5, 16.82]], "largest_force_eV_per_A": 0.06}, "notes_on_the_results": {"warnings": ["The joined cell has rearranged, moving an atom of K in K by 3.7 Å, and another search could end elsewhere.", "In the joined cell, through much of the slab of Bi₂Ru₂O₇, some distances between neighbours have changed by about 0.3 Å beyond any strain, so it may no longer have the structure that is named."]}, "run_times": ["structure search with the learned potential PET-MAD and D3 (52 atoms): 353 s on 16 vCPUs (AMD EPYC).", "r²SCAN+rVV10 relaxation of a slab in our DFT code, 4 runs (44 to 52 atoms): 135 to 314 s each on 16 vCPUs (Intel Xeon).", "r²SCAN+rVV10 single point of a slab in our DFT code, 4 runs (44 to 52 atoms): 69 to 144 s each on 16 vCPUs (Intel Xeon).", "r²SCAN+rVV10 relaxation of a slab in our DFT code (8 atoms): 34 s on 16 vCPUs (Intel Xeon).", "r²SCAN+rVV10 single point of a slab in our DFT code (8 atoms): 30 s on 16 vCPUs (AMD EPYC)."]}